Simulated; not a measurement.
{"conductor": "Rh (fcc)", "boundary": "Σ9 (114)[1-10] symmetric tilt boundary", "disorientation_deg": 38.9, "series": ["The resistance of grain boundaries in Rh (fcc): symmetric tilt about [1-10]", "The resistance of grain boundaries in Rh (fcc): the misorientation of the (114) twin, on other planes through [1-10]", "The resistance of the Σ9 (114)[1-10] symmetric tilt boundary in cubic conductors"], "method": "Landauer transmission at zero bias between two semi-infinite perfect crystals, from plane-wave PAW DFT in our DFT code, in r²SCAN, PBEsol and LAK (the meta-GGA of Lebeda, Aschebrock and Kümmel), all on one structure. The junction's potential comes from a slab of 120 atoms, with about 15 Å or more of each crystal, k-points that span 38 Å or more, a Gaussian smearing of 0.1 eV and no search for lower electronic states. The program then solved that slab again with Fermi–Dirac occupations at 300 K, on k-points that it chose for an error of 1% in the resistance (80 inequivalent ones in r²SCAN, where the table of runs counts the first run's). Each crystal's potential comes from a bulk run of its own. The plane waves fade out smoothly around 450 eV in r²SCAN, 360 eV in PBEsol and 570 eV in LAK. The conductance per area, G, is averaged over the electrons' energies at 300 K, with the atoms at rest, and is summed over 301 inequivalent k-points in r²SCAN, which the program refined. With G₁ and G₂ the perfect crystals' ballistic conductances, the specific resistance is 1/G − (1/G₁ + 1/G₂)/2, a formula that takes the arriving electrons' directions to be randomised. 1 fΩ m² is 10⁻¹⁵ Ω m².", "structure_found_by": "The clean boundary is flat, ordered and at 0 K. 1,774 trials on interatomic potentials, ranked by the learned potential PET-MAD, proposed its forms. r²SCAN relaxed the best in a periodic bicrystal, whose boundaries are about 12 Å apart, and this is the lowest that ended soundly, or the simplest that ties with it. It was then set between two perfect crystals at r²SCAN's lattice, which were held at the offset of that bicrystal's grains, and r²SCAN relaxed the 24 Å between them again, in a slab with about 7 Å or more of each.", "tests": "On 15 ordered grain boundaries in 11 conductors, 25 Å of each crystal in the slab changed the resistance by at most 0.5%. Relaxing a region about 10 Å thicker around each of those boundaries changed its resistance by at most 2%. As a second code, SIESTA with TBtrans repeated 200 of our smaller ordered boundaries in PBEsol, on the same structures and by the same formula. Of those, 95 had a guest, and 183 were drawn at random. It gave no result on 2 more. Our DFT code's whole resistance differed from SIESTA's by a median 1.3%, and by at most 20%.", "lab_check": "This method missed its lab check. As a share of what measured polycrystals show for each boundary crossed, which is itself uncertain by up to twofold, the median resistance of clean coincidence boundaries was about 90% in Al, 20% in Cu and 20% in Ni. Against less certain measurements it was about 50% in Au and 80% in Mo. Aluminium's coherent twin resisted 9 times as much as in its one measurement, in each of two programs. Earlier studies by this method missed too, as real boundaries in bulk metals resisted more than the calculated ones.", "results": {"r²SCAN": {"specific_resistance_fOhm_m2": 0.409, "conductance_per_fOhm_m2": 1.203, "perfect_crystal's_ballistic_conductance_per_fOhm_m2": 2.37, "percent_of_channels_reflected": 49.2, "program's_estimate_of_the_k_sum's_error_in_the_conductance_percent": 0.8}, "PBEsol": {"specific_resistance_fOhm_m2": 0.418, "conductance_per_fOhm_m2": 1.187, "perfect_crystal's_ballistic_conductance_per_fOhm_m2": 2.36, "percent_of_channels_reflected": 49.6, "program's_estimate_of_the_k_sum's_error_in_the_conductance_percent": 0.8}, "LAK": {"specific_resistance_fOhm_m2": 0.399, "conductance_per_fOhm_m2": 1.224, "perfect_crystal's_ballistic_conductance_per_fOhm_m2": 2.39, "percent_of_channels_reflected": 48.8, "program's_estimate_of_the_k_sum's_error_in_the_conductance_percent": 0.8}}, "range_across_methods_as_percent_of_their_mean": 4.7, "resistivity_that_one_such_boundary_across_a_line_every_10_nm_would_add_uOhm_cm": {"r²SCAN": 4.09, "PBEsol": 4.18, "LAK": 3.99}, "copper_calculated_likewise": {"boundary": "Σ9 (114)[1-10] symmetric tilt boundary", "specific_resistance_fOhm_m2": {"r²SCAN": 0.118, "PBEsol": 0.118, "LAK": 0.122}, "this_boundary's_over_that": {"r²SCAN": 3.5, "PBEsol": 3.5, "LAK": 3.3}}, "the_boundary": {"about": "In r²SCAN, for the clean boundary in the periodic bicrystal. A bond joins atoms within 3.24 Å. An atom is disturbed if its neighbours lie, as a root mean square, over a tenth of the shortest bond from their places in either grain.", "lattice_constants_A": [3.801, 3.801, 3.801], "energy_J_m2": 1.258, "excess_volume_A3_per_A2": 0.16, "repeat's_area_A2": 30.6, "the_boundary's_plane_is": "a glide plane", "disturbed_atoms_per_nm2": 45.7, "net_bonds_missing_per_nm2": 6.5, "shortest_distances_A": {"bicrystal": {"Rh–Rh": 2.57}, "bulk": {"Rh–Rh": 2.69}}}, "its_electrons": {"method": "r²SCAN", "percent_reflected_at_0.15_eV_below_the_Fermi_level_at_it_and_0.15_eV_above": [49, 49, 49], "least_and_most_Bader_charge_e": {"between_the_crystals": {"Rh": [-0.03, 0.01]}, "in_the_lower_crystal": {"Rh": 0.0}}}, "structure": {"repeat_in_the_plane_A": [[2.6874, 0.0, 0.0], [0.0, 11.4019, 0.0]], "lower_crystal": {"fills_the_heights_below_A": 0.079, "vectors_A": [[-2.6874, 0.0, 0.0], [0.0, -11.4019, 0.0], [1.3437, -4.4341, 0.4479]], "atoms_A": [["Rh", 2.016, 2.85, 6.126]]}, "atoms_between_A": [["Rh", 0.672, 3.483, 0.3], ["Rh", 2.016, 10.454, 0.763], ["Rh", 0.672, 6.017, 1.187], ["Rh", 2.016, 1.587, 1.653], ["Rh", 0.672, 8.556, 2.095], ["Rh", 2.016, 4.115, 2.53], ["Rh", 0.672, 11.1, 3.013], ["Rh", 2.016, 6.648, 3.414], ["Rh", 0.672, 2.226, 3.9], ["Rh", 2.016, 9.196, 4.331], ["Rh", 0.672, 4.742, 4.762], ["Rh", 2.016, 0.348, 5.268], ["Rh", 0.672, 7.278, 5.632], ["Rh", 2.016, 2.842, 6.161], ["Rh", 0.672, 9.86, 6.562], ["Rh", 2.016, 5.353, 6.977], ["Rh", 0.672, 0.964, 7.567], ["Rh", 2.016, 7.948, 7.818], ["Rh", 0.672, 3.438, 8.422], ["Rh", 2.016, 10.471, 8.835], ["Rh", 0.672, 6.061, 9.097], ["Rh", 0.672, 8.49, 10.021], ["Rh", 2.016, 1.579, 9.994], ["Rh", 2.016, 4.338, 10.542], ["Rh", 0.672, 10.796, 11.133], ["Rh", 0.672, 6.43, 11.628], ["Rh", 0.672, 2.867, 12.188], ["Rh", 2.016, 8.568, 12.316], ["Rh", 2.016, 0.729, 12.876], ["Rh", 2.016, 5.095, 13.371], ["Rh", 0.672, 10.039, 13.962], ["Rh", 0.672, 7.28, 14.51], ["Rh", 2.016, 2.789, 14.484], ["Rh", 2.016, 0.36, 15.407], ["Rh", 0.672, 4.77, 15.67], ["Rh", 2.016, 9.139, 16.083], ["Rh", 0.672, 2.247, 16.686], ["Rh", 2.016, 6.665, 16.937], ["Rh", 0.672, 11.054, 17.527], ["Rh", 2.016, 4.159, 17.942], ["Rh", 0.672, 8.543, 18.343], ["Rh", 2.016, 1.577, 18.872], ["Rh", 0.672, 6.049, 19.236], ["Rh", 2.016, 10.443, 19.743], ["Rh", 0.672, 3.495, 20.173], ["Rh", 2.016, 7.927, 20.605], ["Rh", 0.672, 0.947, 21.09], ["Rh", 2.016, 5.399, 21.491], ["Rh", 0.672, 9.816, 21.975], ["Rh", 2.016, 2.855, 22.409], ["Rh", 0.672, 7.288, 22.851], ["Rh", 2.016, 0.316, 23.317], ["Rh", 0.672, 4.754, 23.741], ["Rh", 2.016, 9.184, 24.204]], "upper_crystal": {"fills_the_heights_above_A": 24.425, "vectors_A": [[2.6874, 0.0, 0.0], [0.0, 11.4019, 0.0], [-1.3437, 4.4341, 0.4479]], "atoms_A": [["Rh", 0.672, 8.551, 18.378]]}}, "run_times": ["r²SCAN relaxation between two leads, in our DFT code (86 atoms): 10 s on one H200.", "r²SCAN transmission in our DFT code (120 atoms): 166 s on one H200.", "PBEsol transmission in our DFT code (120 atoms): 141 s on one H200.", "LAK transmission in our DFT code (120 atoms): 213 s on one H200."]}